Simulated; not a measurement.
{"formula": "SrGeTeO6", "space_group": "P312", "property": "point defect", "of": {"defect": "O vacancy"}, "method": {"name": "r²SCAN supercell at one k-point, searched from several starting structures in PBEsol, corrected for its size, and set against HSE06's band edges", "program": "VASP 6.6.1, with our DFT code for the band edges and the permittivity, and pydefect 0.10.1 for the correction", "known_error": "Seven anion vacancies' levels were 0.6 eV from measured ones on average; formation energies were 0.5 eV off for Schottky and Frenkel pairs, nearly all in halides, and a like calculation of neutral oxygen vacancies was 0.8 eV off."}, "notes": ["Charges from +2 to 0 were calculated, in a supercell of 72 atoms whose images lie 10.2 Å apart. There, at one mean-value k-point, away from Γ, VASP relaxed six defect structures with PBEsol, and then, with r²SCAN, the best at each charge that the defect held. A relaxation stops, often at its first step in the second functional, once it is predicted to gain under 4 meV more in the first or 8 meV in the second, and that gain is counted. One that runs out of steps may have up to 50 meV left. The size correction (after Kumagai and Oba) uses a static permittivity of 6.9 to 10.1 by axis.", "The remaining notes are on the crystal's structure and ground state.", "The gap in r²SCAN is typically 20 to 30% too narrow, by our tests."], "caution": "Some of these results are doubtful; see the notes after them.", "structure": {"cell": {"a": 5.079, "c": 5.442}, "sites": [["Sr", "1a", 0, 0, 0], ["Ge", "1d", "1/3", "2/3", 0.5], ["Te", "1f", "2/3", "1/3", 0.5], ["O", "6l", 0.004, 0.3823, 0.6977]], "relaxed_in": "r²SCAN", "starting_structure": "a measured one from the Crystallography Open Database"}, "values": {"host_band_gap_eV": 5.13, "stable_charges": [2, 1, 0], "further_charges_may_be_stable": true, "transition_levels": [{"charges": "+2/+1", "above_valence_band_eV": 2.13, "below_conduction_band_eV": 3.0}, {"charges": "+1/0", "above_valence_band_eV": 2.46, "below_conduction_band_eV": 2.67}], "formation_energy_with_fermi_level_at_valence_band_top_eV": {"+2": -3.05, "+1": -0.91, "0": 1.54}, "formation_energy_with_fermi_level_in_mid_gap_eV": 1.54, "growth_for_these_energies": {"favours_the_defect": "most", "chemical_potentials_from_elements_at_0_K_eV": {"O": -1.65}, "in_equilibrium_with": ["solid SrGe₄O₉ from the Materials Project", "solid Sr₃Te₄O₁₁ from the Materials Project"]}, "opposite_growth": {"chemical_potentials_from_elements_at_0_K_eV": {"O": -1.1}, "in_equilibrium_with": ["O₂ gas at 1000 K and 1 bar"], "adds_to_formation_energy_eV": 0.56}, "unpaired_electrons": {"+2": 0, "+1": 1, "0": 0}, "capture_of_a_carrier": {"charge_before": 1, "captures": "electron", "zero_phonon_line_eV": 2.67, "relaxation_energy_eV": 1.39, "mean_phonon_energy_meV": 56, "huang_rhys_factor": 24.6, "classical_barrier_to_nonradiative_capture_eV": 0.3, "emission_peak_if_radiative_eV": 1.28, "emission_width_at_300_K_eV": 0.74}}, "ground_state": {"method": "r²SCAN", "program": "our DFT code", "energy_above_hull_meV_per_atom": 0, "magnetic_order": "none"}, "notes_on_the_results": {"notes": ["Aligned by the mean electrostatic potential, HSE06's valence-band top lies 0.84 eV below r²SCAN's, and its conduction-band bottom 0.33 eV above r²SCAN's, whose gap is 3.96 eV with the supercell's settings. These values leave out spin–orbit coupling, which hardly changes the ground state's gap. Unless it is said below, a deep level stays put while those edges move, so its depth changes by that edge's shift.", "At a charge of +2, its nearest Ge (at first 1.90 Å away) moves about 0.3 Å outwards, and its nearest Te (at first 1.93 Å away) moves about 0.3 Å outwards. At a charge of +1, with one unpaired electron and 91% of the atoms' spin on one Te and four O, its nearest Ge (at first 1.90 Å away) moves about 0.35 Å outwards, and its nearest Te (at first 1.93 Å away) moves by under 0.05 Å on average. At a charge of 0, its nearest Ge (at first 1.90 Å away) moves about 0.35 Å outwards, and its nearest Te (at first 1.93 Å away) moves about 0.2 Å inwards.", "At a charge of +1 the defect can capture an electron from the conduction-band bottom, which frees 2.67 eV. The atoms then move, by 3.5 amu^½ Å in mass-weighted distance, and give 1.39 eV to phonons, so the emission peaks at 1.28 eV. Of that relaxation, 0.42 eV is the correction for the cell's size, mostly for the ions' polarisation beyond it. The motion and its forces are only those within the cell. By the forces that set off that motion, the phonons' mean energy is 56 meV, and so the Huang–Rhys factor is 25. That makes the band 0.66 eV wide at half its height in the cold, and 0.74 eV at 300 K. The two states' parabolas cross 0.30 eV up, which is the classical barrier to capture without light. Any error in HSE06's gap passes into these energies. Stiff modes rule the phonons' mean energy, so the Huang–Rhys factor is a lower bound. The electron is taken from its band's edge, though by this method it first traps itself in this crystal, by 0.45 eV, which would lower the zero-phonon line by as much. In our tests in GaN, this method's emission peaks were 0.15 to 0.9 eV too low.", "No run was made at a negative charge, since the search stops where PBEsol shows no level of the defect's own for more electrons, so such a state isn't ruled out.", "O₂ is taken as no richer than at 1000 K and 1 bar, and all else is at 0 K. With the Fermi level less than 1.52 eV above the valence-band top its energy is below zero, so it would form until it had pushed the Fermi level back.", "HSE06 often makes so wide a gap too narrow, by a few tenths of an eV or, in the widest, by over 2 eV, so levels may lie further from one edge or both than is given, and one just inside the true gap may be missed. The edges' error also passes into the formation energies of charged states, and of those with a shallow or localised carrier."]}, "run_times": {"this_property": ["Our DFT code, r²SCAN single point (9 atoms, 81 k-points): 11 s on 4 vCPUs (AMD EPYC).", "Our DFT code, HSE06 single point with band energies (9 atoms, 4×4×4 k-mesh, bands at 1 k-point): 19 s on 16 vCPUs (AMD EPYC).", "Our DFT code, r²SCAN single point with band energies (9 atoms, 6×6×6 k-mesh, bands at 4 k-points): 11 s on 4 vCPUs (AMD EPYC).", "Our DFT code, r²SCAN DFPT Γ-point phonons, permittivity and Born charges with their ground state (9 atoms, 81 k-points, further k-points of its own for the field's response): 14 s on 16 vCPUs (AMD EPYC).", "pydefect, finite-size charge corrections, 7 runs: 2 to 3 s each on 4 vCPUs, summing to 16 s.", "Its runs, timed or not, include those on the perfect crystal, and any on an element, but not those behind its hull of competing phases."]}}